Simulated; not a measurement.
{"formula": "TiV2Te6", "space_group": "P-1", "property": "magnetic moments under pressure", "method": {"name": "r²SCAN+rVV10, from cells of slightly less and more volume with the shape and atoms relaxed, at 0 K", "program": "dft", "known_error": "In our tests of r²SCAN on three strongly magnetic metals, the net moment's fall with pressure was within 12% of the measured one in two of them, but three times too small in YFe₂, and in 29 crystals whose d ln m/d ln V was 1 or more, another meta-GGA found no magnetic order in half, and typically differed by a factor of two in the rest."}, "notes": ["Its molecules, chains or layers are only weakly bound to one another, so the modulus, and any slope per GPa, is rough.", "The values leave out spin–orbit coupling.", "The remaining notes are on the crystal's structure and ground state.", "r²SCAN+rVV10 can give a metal moments that are too large, or that the real one lacks, and can choose the wrong order."], "structure": {"cell": {"a": 7.238, "b": 7.385, "c": 9.723, "alpha": 101.13, "beta": 95.23, "gamma": 104.81}, "sites": [["Ti", "2i", 0.0003, 0.2514, 0.0021], ["V", "2i", 0.0026, 0.0719, 0.3459], ["V", "2i", 0.0052, 0.6045, 0.348], ["Te", "2i", 0.2361, 0.374, 0.2569], ["Te", "2i", 0.2455, 0.7088, 0.5888], ["Te", "2i", 0.2467, 0.0416, 0.9121], ["Te", "2i", 0.2473, 0.5378, 0.9112], ["Te", "2i", 0.2517, 0.8762, 0.2513], ["Te", "2i", 0.2605, 0.2106, 0.583]], "relaxed_in": "r²SCAN+rVV10", "starting_structure": "a calculated one from the Alexandria database"}, "values": {"log_moment_slope_with_log_volume": 0.34, "hydrostatic_bulk_modulus_GPa": 27.7}, "ground_state": {"method": "r²SCAN+rVV10", "program": "dft", "energy_above_hull_meV_per_atom": 69, "magnetic_order": "ferromagnetic"}, "notes_on_the_results": {"notes": ["With 2% less and more volume (steps of 0.02 in ln V), and the shape and atoms relaxed, in the same magnetic order, the pressure changes by +0.61 and −0.50 GPa, which is a bulk modulus of 27.7 GPa. Each 1% of volume changes a by 0.60%, b by 0.18% and c by 0.17%, and the angles too.", "The integral of the spin density's size, which is 0.53 μB per atom, changes by −0.65% when squeezed and by +0.70% when stretched, so d ln m/d ln V is 0.34. The net moment changes by −0.005 and +0.002 μB per formula unit.", "The remaining notes are on the crystal's structure and ground state.", "The crystal's relaxation began in space group C2/m with 9 atoms in the primitive cell, and didn't keep that symmetry."]}, "run_times": {"this_property": ["r²SCAN+rVV10 relaxation in a fixed cell, 11 runs (36 atoms, 120 k-points, spin-polarised): from 7.2 min (7 steps) to 22 min (5 steps) on 16 vCPUs, summing to 2.5 h."]}}